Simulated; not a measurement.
{"material": "Zn₀.₆₈₇₅Cd₀.₃₁₂₅S₀.₇₅Se₀.₂₅/GaAs₀.₈₁₂₅Sb₀.₁₈₇₅ on GaAs(110)", "family": "junctions between semiconductors of different families", "design": {"substrate": "GaAs", "face": "110", "first": "Zn0.6875Cd0.3125S0.75Se0.25", "second": "GaAs0.8125Sb0.1875"}, "junction": "Zn₀.₆₈₇₅Cd₀.₃₁₂₅S₀.₇₅Se₀.₂₅/GaAs₀.₈₁₂₅Sb₀.₁₈₇₅ on GaAs(110)", "substrate": "GaAs", "face": "110", "method": "VASP. Each layer is strained to the substrate's lattice and relaxed in r²SCAN+rVV10. Its band edges are HSE06's, plus the shift that spin–orbit coupling gives the valence edge in r²SCAN. A superlattice of the two, relaxed in r²SCAN, lines them up. An alloy's conduction edge is the centre of its lowest unfolded valley. Its valence edge comes from the centre of its cell's three top levels, split again by the standard three-band formula, with its parents' calculated splitting under this strain and the cell's own strength of spin–orbit coupling.", "check_against_measurements": {"summary": "Against 14 measured junctions between families, the barrier for holes missed by 0.38 eV on average and by up to 0.75. Ten have germanium or its tin alloy as one side, six of them from one laboratory, and all ten steps came out too large in size. Only two join a III–V to a II–VI, and both came out about 0.2 eV too small. The other two, with silicon and copper chloride, came out 0.6 eV too small, and silicon-rich layers were left out of these rules after that was seen. Ten were measured on (001), where the offset depends on the interface's make-up, and all were calculated on (110). Barriers for electrons missed by 0.34 on average, their changes were no better than predicting none, and the gaps weren't scored.", "properties": {"barrier for holes": {"bar": "missed, with values 0.38 eV off on average against a bar of 0.34, though its error in a change is 0.17 where predicting no change has 0.49", "least_change_taken_as_resolved": "0.65 eV"}}, "failed": {"barrier for electrons": "an error in a change of 0.34 eV, against a bar of 0.17 and 0.33 for predicting no change"}}, "limits": "The atoms are at rest and the interfaces abrupt. Each layer is taken as coherent and uniform, whether or not it could be grown so. This method's gaps are mostly too small, by up to about 0.3 eV in cubic III–V compounds, 0.5 in cubic II–VI ones and 0.9 in ZnO, so it can close a narrow gap that is really open. Real interfaces between families mix and dope each other, which is left out. Against the centre of the top levels in cells of 256 atoms, in r²SCAN without spin–orbit coupling, an alloy's valence edge was mostly within 0.04 eV, but up to 0.12 too low in alloys of very unlike anions, whose highest, partly localised level lay up to 0.18 above it. The small cell also mixes the valleys, so the conduction edge can lie 0.3 eV above the cell's lowest level, and is then uncertain by about 0.1.", "definition": "A barrier is the step in energy that a carrier meets in passing from the first layer into the second, as the mean of the superlattice's two interfaces. For electrons it is the second layer's conduction edge less the first's, and for holes the first layer's valence edge less the second's.", "barriers_eV": {"HSE06": {"electrons": 0.248, "holes": -1.536}, "HSE06 with spin–orbit coupling": {"electrons": 0.248, "holes": -1.622}}, "alignment_as_calculated": "of type II, with electrons in the first layer and holes in the second, whose edges lie 0.79 eV apart, though its smaller barrier is near enough to zero for the method's error to change the type", "first_layer": {"material": "Zn0.6875Cd0.3125S0.75Se0.25", "cell": "one special quasirandom structure of 32 atoms", "unstrained_a_by_Vegards_law_A": 5.592, "mean_strain_in_plane_percent": 1.06, "strain_along_growth_axis_percent": -0.94, "mean_tensile_stress_in_plane_GPa": 1.4, "mean_bond_lengths_A": {"Cd–S": 2.528, "Cd–Se": 2.611, "Zn–S": 2.361, "Zn–Se": 2.449}, "band_gap_eV": {"HSE06": 2.449, "HSE06 with spin–orbit coupling": 2.415}, "HSE06_valleys_above_conduction_edge_eV": {"Γ": [0.0], "L": [1.45, 1.46, 1.56, 1.57], "X": [1.68, 1.68, 1.63], "Δ": [1.81, 1.81, 1.79]}, "splitting_of_top_two_valence_bands_from_its_parents_under_this_strain_eV": 0.075, "small_cells_own_highest_level_above_the_valence_edge_eV": 0.007, "structure_before_relaxing": {"cell_A": [[7.992, 0.0, 0.0], [0.0, 11.302, 0.0], [0.0, 0.0, 7.859]], "symbols": ["Zn", "S", "Zn", "S", "Zn", "Se", "Zn", "S", "Zn", "S", "Cd", "S", "Zn", "Se", "Cd", "S", "Cd", "S", "Zn", "S", "Zn", "Se", "Zn", "S", "Zn", "S", "Zn", "Se", "Cd", "S", "Cd", "S"], "positions_A": [[0.0, 0.0, 0.982], [0.0, 1.413, 2.947], [1.998, 2.826, 2.947], [1.998, 4.238, 0.982], [0.0, 0.0, 4.912], [0.0, 1.413, 6.876], [1.998, 2.826, 6.876], [1.998, 4.238, 4.912], [0.0, 5.651, 0.982], [0.0, 7.064, 2.947], [1.998, 8.476, 2.947], [1.998, 9.889, 0.982], [0.0, 5.651, 4.912], [0.0, 7.064, 6.876], [1.998, 8.476, 6.876], [1.998, 9.889, 4.912], [3.996, 0.0, 0.982], [3.996, 1.413, 2.947], [5.994, 2.826, 2.947], [5.994, 4.238, 0.982], [3.996, 0.0, 4.912], [3.996, 1.413, 6.876], [5.994, 2.826, 6.876], [5.994, 4.238, 4.912], [3.996, 5.651, 0.982], [3.996, 7.064, 2.947], [5.994, 8.476, 2.947], [5.994, 9.889, 0.982], [3.996, 5.651, 4.912], [3.996, 7.064, 6.876], [5.994, 8.476, 6.876], [5.994, 9.889, 4.912]]}, "structure_after_relaxing": {"cell_A": [[7.992, 0.0, 0.0], [0.0, 11.302, 0.0], [0.0, 0.0, 7.834]], "symbols": ["Zn", "S", "Zn", "S", "Zn", "Se", "Zn", "S", "Zn", "S", "Cd", "S", "Zn", "Se", "Cd", "S", "Cd", "S", "Zn", "S", "Zn", "Se", "Zn", "S", "Zn", "S", "Zn", "Se", "Cd", "S", "Cd", "S"], "positions_A": [[0.04, 0.1, 1.064], [0.005, 1.487, 2.936], [1.971, 2.822, 2.942], [2.007, 4.232, 1.033], [-0.017, 0.051, 4.809], [-0.001, 1.446, 6.86], [1.958, 2.94, 6.869], [1.879, 4.154, 4.86], [-0.022, 5.502, 1.072], [-0.109, 6.917, 2.961], [1.958, 8.406, 2.958], [1.882, 10.009, 1.016], [-0.02, 5.492, 4.808], [0.015, 6.824, 6.841], [2.009, 8.525, 6.828], [2.011, 10.111, 4.85], [3.971, 0.093, 1.051], [3.997, 1.612, 3.048], [6.023, 2.814, 2.936], [5.986, 4.202, 1.02], [4.021, 0.067, 4.801], [3.999, 1.575, 6.744], [6.035, 2.916, 6.878], [6.105, 4.123, 4.873], [4.019, 5.556, 1.02], [4.101, 7.04, 2.848], [6.024, 8.386, 2.989], [6.113, 9.904, 1.092], [4.003, 5.527, 4.873], [3.974, 6.932, 6.965], [5.974, 8.466, 6.76], [5.988, 10.002, 4.742]]}}, "second_layer": {"material": "GaAs0.8125Sb0.1875", "cell": "one special quasirandom structure of 32 atoms", "unstrained_a_by_Vegards_law_A": 5.737, "mean_strain_in_plane_percent": -1.5, "strain_along_growth_axis_percent": 0.95, "mean_tensile_stress_in_plane_GPa": -2.4, "mean_bond_lengths_A": {"Ga–As": 2.444, "Ga–Sb": 2.577}, "band_gap_eV": {"HSE06": 1.161, "HSE06 with spin–orbit coupling": 1.042}, "HSE06_valleys_above_conduction_edge_eV": {"Γ": [0.0], "L": [0.41, 0.41, 0.16, 0.16], "Δ": [0.58, 0.58, 0.37], "X": [0.66, 0.66, 0.4]}, "splitting_of_top_two_valence_bands_from_its_parents_under_this_strain_eV": 0.105, "small_cells_own_highest_level_above_the_valence_edge_eV": 0.067, "structure_before_relaxing": {"cell_A": [[7.992, 0.0, 0.0], [0.0, 11.302, 0.0], [0.0, 0.0, 8.187]], "symbols": ["Ga", "As", "Ga", "As", "Ga", "As", "Ga", "As", "Ga", "As", "Ga", "As", "Ga", "As", "Ga", "Sb", "Ga", "As", "Ga", "As", "Ga", "As", "Ga", "Sb", "Ga", "As", "Ga", "As", "Ga", "As", "Ga", "Sb"], "positions_A": [[0.0, 0.0, 1.023], [0.0, 1.413, 3.07], [1.998, 2.826, 3.07], [1.998, 4.238, 1.023], [0.0, 0.0, 5.117], [0.0, 1.413, 7.164], [1.998, 2.826, 7.164], [1.998, 4.238, 5.117], [0.0, 5.651, 1.023], [0.0, 7.064, 3.07], [1.998, 8.476, 3.07], [1.998, 9.889, 1.023], [0.0, 5.651, 5.117], [0.0, 7.064, 7.164], [1.998, 8.476, 7.164], [1.998, 9.889, 5.117], [3.996, 0.0, 1.023], [3.996, 1.413, 3.07], [5.994, 2.826, 3.07], [5.994, 4.238, 1.023], [3.996, 0.0, 5.117], [3.996, 1.413, 7.164], [5.994, 2.826, 7.164], [5.994, 4.238, 5.117], [3.996, 5.651, 1.023], [3.996, 7.064, 3.07], [5.994, 8.476, 3.07], [5.994, 9.889, 1.023], [3.996, 5.651, 5.117], [3.996, 7.064, 7.164], [5.994, 8.476, 7.164], [5.994, 9.889, 5.117]]}, "structure_after_relaxing": {"cell_A": [[7.992, 0.0, 0.0], [0.0, 11.302, 0.0], [0.0, 0.0, 8.191]], "symbols": ["Ga", "As", "Ga", "As", "Ga", "As", "Ga", "As", "Ga", "As", "Ga", "As", "Ga", "As", "Ga", "Sb", "Ga", "As", "Ga", "As", "Ga", "As", "Ga", "Sb", "Ga", "As", "Ga", "As", "Ga", "As", "Ga", "Sb"], "positions_A": [[0.012, -0.02, 1.024], [0.015, 1.429, 3.021], [1.998, 2.86, 3.051], [1.998, 4.226, 1.024], [-0.002, 0.172, 5.119], [0.015, 1.429, 7.218], [1.998, 2.86, 7.187], [1.998, 4.229, 5.119], [0.007, 5.614, 1.024], [0.017, 7.027, 3.025], [1.998, 8.437, 2.965], [1.998, 9.88, 1.024], [0.087, 5.73, 5.119], [0.017, 7.027, 7.213], [1.998, 8.437, 7.274], [1.998, 9.881, 5.119], [3.984, -0.02, 1.024], [3.981, 1.429, 3.021], [5.994, 2.789, 2.964], [5.994, 4.234, 1.024], [3.998, 0.172, 5.119], [3.981, 1.429, 7.218], [5.994, 2.789, 7.274], [5.994, 4.224, 5.119], [3.989, 5.614, 1.024], [3.979, 7.027, 3.025], [5.994, 8.41, 2.981], [5.994, 9.872, 1.024], [3.909, 5.73, 5.119], [3.979, 7.027, 7.213], [5.994, 8.41, 7.257], [5.994, 9.877, 5.119]]}}, "superlattice_before_relaxing": {"cell_A": [[7.992, 0.0, 0.0], [0.0, 11.302, 0.0], [0.0, 0.0, 32.049]], "symbols": ["Zn", "S", "Zn", "S", "Zn", "Se", "Zn", "S", "Zn", "S", "Cd", "S", "Zn", "Se", "Cd", "S", "Cd", "S", "Zn", "S", "Zn", "Se", "Zn", "S", "Zn", "S", "Zn", "Se", "Cd", "S", "Cd", "S", "Zn", "S", "Zn", "S", "Zn", "Se", "Zn", "S", "Zn", "S", "Cd", "S", "Zn", "Se", "Cd", "S", "Cd", "S", "Zn", "S", "Zn", "Se", "Zn", "S", "Zn", "S", "Zn", "Se", "Cd", "S", "Cd", "S", "Ga", "As", "Ga", "As", "Ga", "As", "Ga", "As", "Ga", "As", "Ga", "As", "Ga", "As", "Ga", "Sb", "Ga", "As", "Ga", "As", "Ga", "As", "Ga", "Sb", "Ga", "As", "Ga", "As", "Ga", "As", "Ga", "Sb", "Ga", "As", "Ga", "As", "Ga", "As", "Ga", "As", "Ga", "As", "Ga", "As", "Ga", "As", "Ga", "Sb", "Ga", "As", "Ga", "As", "Ga", "As", "Ga", "Sb", "Ga", "As", "Ga", "As", "Ga", "As", "Ga", "Sb"], "positions_A": [[0.04, 0.1, 1.064], [0.005, 1.487, 2.936], [1.971, 2.822, 2.942], [2.007, 4.232, 1.033], [7.975, 0.051, 4.809], [7.991, 1.446, 6.86], [1.958, 2.94, 6.869], [1.879, 4.154, 4.86], [7.97, 5.502, 1.072], [7.883, 6.917, 2.961], [1.958, 8.406, 2.958], [1.882, 10.009, 1.016], [7.972, 5.492, 4.808], [0.015, 6.824, 6.841], [2.009, 8.525, 6.828], [2.011, 10.111, 4.85], [3.971, 0.093, 1.051], [3.997, 1.612, 3.048], [6.023, 2.814, 2.936], [5.986, 4.202, 1.02], [4.021, 0.067, 4.801], [3.999, 1.575, 6.744], [6.035, 2.916, 6.878], [6.105, 4.123, 4.873], [4.019, 5.556, 1.02], [4.101, 7.04, 2.848], [6.024, 8.386, 2.989], [6.113, 9.904, 1.092], [4.003, 5.527, 4.873], [3.974, 6.932, 6.965], [5.974, 8.466, 6.76], [5.988, 10.002, 4.742], [0.04, 0.1, 8.898], [0.005, 1.487, 10.77], [1.971, 2.822, 10.776], [2.007, 4.232, 8.867], [7.975, 0.051, 12.643], [7.991, 1.446, 14.694], [1.958, 2.94, 14.703], [1.879, 4.154, 12.694], [7.97, 5.502, 8.906], [7.883, 6.917, 10.795], [1.958, 8.406, 10.792], [1.882, 10.009, 8.85], [7.972, 5.492, 12.642], [0.015, 6.824, 14.675], [2.009, 8.525, 14.662], [2.011, 10.111, 12.684], [3.971, 0.093, 8.885], [3.997, 1.612, 10.882], [6.023, 2.814, 10.77], [5.986, 4.202, 8.854], [4.021, 0.067, 12.635], [3.999, 1.575, 14.578], [6.035, 2.916, 14.712], [6.105, 4.123, 12.707], [4.019, 5.556, 8.854], [4.101, 7.04, 10.682], [6.024, 8.386, 10.823], [6.113, 9.904, 8.926], [4.003, 5.527, 12.707], [3.974, 6.932, 14.799], [5.974, 8.466, 14.594], [5.988, 10.002, 12.576], [0.012, 11.282, 16.692], [0.015, 1.429, 18.689], [1.998, 2.86, 18.719], [1.998, 4.226, 16.692], [7.99, 0.172, 20.787], [0.015, 1.429, 22.886], [1.998, 2.86, 22.855], [1.998, 4.229, 20.787], [0.007, 5.614, 16.692], [0.017, 7.027, 18.693], [1.998, 8.437, 18.633], [1.998, 9.88, 16.692], [0.087, 5.73, 20.787], [0.017, 7.027, 22.881], [1.998, 8.437, 22.942], [1.998, 9.881, 20.787], [3.984, 11.282, 16.692], [3.981, 1.429, 18.689], [5.994, 2.789, 18.632], [5.994, 4.234, 16.692], [3.998, 0.172, 20.787], [3.981, 1.429, 22.886], [5.994, 2.789, 22.942], [5.994, 4.224, 20.787], [3.989, 5.614, 16.692], [3.979, 7.027, 18.693], [5.994, 8.41, 18.649], [5.994, 9.872, 16.692], [3.909, 5.73, 20.787], [3.979, 7.027, 22.881], [5.994, 8.41, 22.925], [5.994, 9.877, 20.787], [0.012, 11.282, 24.882], [0.015, 1.429, 26.879], [1.998, 2.86, 26.91], [1.998, 4.226, 24.883], [7.99, 0.172, 28.978], [0.015, 1.429, 31.076], [1.998, 2.86, 31.046], [1.998, 4.229, 28.978], [0.007, 5.614, 24.882], [0.017, 7.027, 26.884], [1.998, 8.437, 26.823], [1.998, 9.88, 24.883], [0.087, 5.73, 28.978], [0.017, 7.027, 31.072], [1.998, 8.437, 31.132], [1.998, 9.881, 28.978], [3.984, 11.282, 24.882], [3.981, 1.429, 26.879], [5.994, 2.789, 26.823], [5.994, 4.234, 24.882], [3.998, 0.172, 28.978], [3.981, 1.429, 31.076], [5.994, 2.789, 31.133], [5.994, 4.224, 28.978], [3.989, 5.614, 24.882], [3.979, 7.027, 26.884], [5.994, 8.41, 26.84], [5.994, 9.872, 24.882], [3.909, 5.73, 28.978], [3.979, 7.027, 31.072], [5.994, 8.41, 31.116], [5.994, 9.877, 28.978]]}, "superlattice_after_relaxing": {"cell_A": [[7.992, 0.0, 0.0], [0.0, 11.302, 0.0], [0.0, 0.0, 32.049]], "symbols": ["Zn", "S", "Zn", "S", "Zn", "Se", "Zn", "S", "Zn", "S", "Cd", "S", "Zn", "Se", "Cd", "S", "Cd", "S", "Zn", "S", "Zn", "Se", "Zn", "S", "Zn", "S", "Zn", "Se", "Cd", "S", "Cd", "S", "Zn", "S", "Zn", "S", "Zn", "Se", "Zn", "S", "Zn", "S", "Cd", "S", "Zn", "Se", "Cd", "S", "Cd", "S", "Zn", "S", "Zn", "Se", "Zn", "S", "Zn", "S", "Zn", "Se", "Cd", "S", "Cd", "S", "Ga", "As", "Ga", "As", "Ga", "As", "Ga", "As", "Ga", "As", "Ga", "As", "Ga", "As", "Ga", "Sb", "Ga", "As", "Ga", "As", "Ga", "As", "Ga", "Sb", "Ga", "As", "Ga", "As", "Ga", "As", "Ga", "Sb", "Ga", "As", "Ga", "As", "Ga", "As", "Ga", "As", "Ga", "As", "Ga", "As", "Ga", "As", "Ga", "Sb", "Ga", "As", "Ga", "As", "Ga", "As", "Ga", "Sb", "Ga", "As", "Ga", "As", "Ga", "As", "Ga", "Sb"], "positions_A": [[0.049, 0.006, 0.93], [0.007, 1.328, 2.888], [1.97, 2.673, 2.9], [1.997, 4.197, 1.047], [7.977, -0.067, 4.785], [7.991, 1.31, 6.844], [1.956, 2.804, 6.841], [1.879, 4.009, 4.822], [7.97, 5.528, 0.994], [7.878, 6.817, 2.982], [1.959, 8.276, 2.959], [1.877, 9.83, 0.957], [7.971, 5.351, 4.792], [0.012, 6.687, 6.826], [2.002, 8.394, 6.797], [2.01, 9.993, 4.826], [3.961, -0.023, 0.904], [3.994, 1.448, 2.986], [6.023, 2.654, 2.934], [5.992, 4.16, 1.082], [4.017, -0.05, 4.776], [3.994, 1.435, 6.737], [6.033, 2.772, 6.855], [6.104, 3.979, 4.855], [4.016, 5.534, 0.969], [4.105, 6.935, 2.873], [6.024, 8.274, 2.996], [6.11, 9.752, 1.04], [4.002, 5.383, 4.869], [3.973, 6.804, 6.952], [5.974, 8.336, 6.731], [5.988, 9.893, 4.722], [0.041, -0.041, 8.886], [0.008, 1.357, 10.752], [1.971, 2.701, 10.745], [2.007, 4.102, 8.837], [7.97, -0.106, 12.61], [7.984, 1.304, 14.674], [1.97, 2.791, 14.691], [1.887, 4.015, 12.68], [7.968, 5.367, 8.894], [7.884, 6.774, 10.786], [1.962, 8.256, 10.758], [1.886, 9.872, 8.823], [7.97, 5.353, 12.648], [-0.003, 6.837, 14.602], [2.025, 8.516, 14.679], [2.011, 9.99, 12.615], [3.972, -0.036, 8.898], [3.993, 1.484, 10.907], [6.023, 2.672, 10.731], [5.983, 4.066, 8.824], [4.02, -0.076, 12.656], [4.005, 1.357, 14.69], [6.023, 2.796, 14.68], [6.103, 3.977, 12.666], [4.021, 5.429, 8.842], [4.103, 6.892, 10.684], [6.022, 8.244, 10.801], [6.11, 9.767, 8.904], [4.011, 5.393, 12.732], [4.002, 6.912, 14.759], [5.971, 8.54, 14.69], [5.985, 9.878, 12.527], [0.011, 11.379, 16.84], [0.018, 1.603, 18.745], [2.003, 3.026, 18.751], [2.006, 4.25, 16.648], [7.991, 0.294, 20.811], [0.017, 1.559, 22.902], [1.998, 2.994, 22.878], [1.999, 4.377, 20.82], [0.007, 5.614, 16.753], [0.022, 7.14, 18.676], [2.002, 8.56, 18.65], [2.004, 10.028, 16.744], [0.088, 5.872, 20.795], [0.018, 7.158, 22.895], [1.998, 8.565, 22.975], [1.997, 9.995, 20.814], [3.988, 11.398, 16.839], [3.981, 1.599, 18.755], [5.991, 2.948, 18.628], [5.988, 4.268, 16.604], [4.001, 0.285, 20.811], [3.982, 1.562, 22.891], [5.996, 2.92, 22.954], [5.998, 4.365, 20.799], [3.991, 5.648, 16.738], [3.978, 7.136, 18.689], [5.993, 8.521, 18.672], [5.991, 10.032, 16.777], [3.914, 5.867, 20.805], [3.982, 7.16, 22.9], [5.997, 8.541, 22.961], [5.998, 9.988, 20.816], [0.012, 11.417, 24.897], [0.013, 1.548, 26.899], [1.998, 2.975, 26.929], [1.998, 4.355, 24.909], [7.992, 0.314, 29.009], [0.022, 1.547, 31.109], [1.975, 3.004, 31.026], [1.99, 4.378, 28.972], [0.005, 5.743, 24.893], [0.015, 7.181, 26.877], [2.001, 8.58, 26.852], [2.0, 10.018, 24.907], [0.091, 5.874, 28.946], [0.025, 7.008, 31.107], [1.968, 8.461, 31.126], [1.997, 10.006, 29.029], [3.986, 11.416, 24.877], [3.983, 1.549, 26.866], [5.993, 2.912, 26.856], [5.995, 4.358, 24.907], [3.995, 0.313, 28.962], [3.97, 1.63, 30.995], [6.011, 2.911, 31.135], [5.997, 4.381, 28.999], [3.992, 5.743, 24.897], [3.982, 7.171, 26.889], [5.992, 8.565, 26.875], [5.994, 10.01, 24.908], [3.9, 5.876, 28.974], [3.956, 7.05, 31.119], [6.004, 8.368, 31.069], [5.994, 10.004, 29.04]]}, "run_times": ["r²SCAN+rVV10 relaxation of a strained layer in VASP, 2 runs (32 atoms): 733 to 1,780 s each on 16 vCPUs (AMD EPYC, Intel Xeon).", "r²SCAN and HSE06 levels of a strained layer in VASP, 2 runs (32 atoms): 2,051 to 3,494 s each on 16 vCPUs (AMD EPYC).", "r²SCAN levels of a strained layer, without and with spin–orbit coupling, in VASP, 2 runs (32 atoms): 594 to 639 s each on 16 vCPUs (Intel Xeon).", "r²SCAN relaxation of the superlattice in VASP (128 atoms): 4,553 s on 60 vCPUs (AMD EPYC)."]}